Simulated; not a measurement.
{"formula": "Fe2AlSi", "space_group": "P4/mmm", "property": "phonon-limited electrical resistivity", "method": {"name": "An attempt at harmonic phonons and their coupling to each spin's electrons by linear response in PBEsol, without spin–orbit coupling", "program": "dft", "known_error": "It leaves out magnons and disorder of the spins, and in our tests it gave 0.24 to 0.79 times the measured resistivities of seven magnets that are ordered at 300 K, and Fe's current a polarisation of 21%, against 77% measured in a film (arXiv:2412.20531)."}, "notes": ["It's in PBEsol since we don't run r²SCAN's linear response on magnets.", "The remaining notes are on the crystal's structure and ground state.", "r²SCAN puts the magnetic metals Cr, Fe and Co too low in energy beside many of their compounds, so one that has been made can seem unstable, most of all where that element is among its competing phases."], "caution": "The crystal's structure or ground state is in some doubt; see the notes after the results.", "structure": {"cell": {"a": 3.92, "c": 2.787}, "sites": [["Fe", "2e", 0, 0.5, 0.5], ["Al", "1a", 0, 0, 0], ["Si", "1c", 0.5, 0.5, 0]], "relaxed_in": "r²SCAN", "starting_structure": "a calculated one from the Alexandria database"}, "values": {"resistivity_300K_microohm_cm": null}, "ground_state": {"method": "r²SCAN", "program": "dft", "energy_above_hull_meV_per_atom": 44, "magnetic_order": "ferromagnetic", "kind_of_order_is_decided_in_this_method": false}, "notes_on_the_results": {"notes": ["No value is given. PBEsol loses its moments, so the response would be of another state than the ground state's. Either state may be the real one.", "The remaining notes are on the crystal's structure and ground state.", "Another structure of this formula, one from OQMD in space group Pm-3m, lies 16 meV per atom below the crystal.", "The magnetic order is undecided, since the lowest states are too close to rank with confidence. DFT often gives a metal weak moments that the real one lacks, so this one's may not be real."]}, "run_times": {"this_property": ["PBEsol single point (4 atoms, 200 k-points, spin-polarised): 5 s on 4 vCPUs (Intel Xeon).", "PBEsol relaxation, 2 runs (4 atoms): 11 s (882 k-points, spin-polarised, 4 steps) and 19 s (4,608 k-points, 5 steps) on 4 vCPUs (Intel Xeon).", "PBEsol relaxation (4 atoms, 4,608 k-points, spin-polarised, 2 steps): 20 s on 16 vCPUs (Intel Xeon).", "Together these used 7.7 vCPU-minutes."]}}